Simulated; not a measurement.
{"formula": "Ca2Al2Sn2O9", "space_group": "Pbcn", "property": "point defect", "of": {"defect": "O vacancy", "site": ["O", "8d", 0.0146, 0.2279, 0.9259]}, "method": {"name": "r²SCAN supercell at one k-point, searched from several starting structures in PBEsol, corrected for its size, and set against HSE06's band edges", "program": "VASP 6.6.1, with our DFT code for the band edges and the permittivity, and pydefect 0.10.1 for the correction", "known_error": "Seven anion vacancies' levels were 0.6 eV from measured ones on average; formation energies were 0.5 eV off for Schottky and Frenkel pairs, nearly all in halides, and a like calculation of neutral oxygen vacancies was 0.8 eV off."}, "notes": ["Charges from +2 to 0 were calculated, in a supercell of 120 atoms whose images lie 10.5 Å apart. There, at one mean-value k-point, away from Γ, VASP relaxed ten defect structures with PBEsol, and then, with r²SCAN, the best at each charge that the defect held. A relaxation stops, often at its first step in the second functional, once it is predicted to gain under 4 meV more in the first or 8 meV in the second, and that gain is counted. One that runs out of steps may have up to 50 meV left. The size correction (after Kumagai and Oba) uses a static permittivity of 9.0 to 9.9 by axis. Of three sites it is on the one that is lowest at a charge of +2, by 0.43 and 0.52 eV in PBEsol. Its other charges were started only there, and on another site its levels may differ. Of the five sites that O has, only three were calculated.", "The remaining notes are on the crystal's structure and ground state.", "The gap in r²SCAN is typically 20 to 30% too narrow, by our tests."], "caution": "Some of these results are doubtful; see the notes after them.", "structure": {"cell": {"a": 8.995, "b": 5.5, "c": 14.914}, "sites": [["Ca", "8d", 0.0669, 0.1376, 0.1459], ["Al", "8d", 0.1568, 0.3093, 0.5286], ["Sn", "8d", 0.1554, 0.3661, 0.834], ["O", "4c", 0, 0.4732, 0.25], ["O", "8d", 0.0146, 0.2279, 0.9259], ["O", "8d", 0.1618, 0.3089, 0.4095], ["O", "8d", 0.1674, 0.0353, 0.7723], ["O", "8d", 0.2271, 0.4199, 0.0717]], "relaxed_in": "r²SCAN", "starting_structure": "a measured one from the Crystallography Open Database"}, "values": {"host_band_gap_eV": 4.84, "stable_charges": [2, 0], "further_charges_may_be_stable": true, "transition_levels": [{"charges": "+2/0", "above_valence_band_eV": 3.15, "below_conduction_band_eV": 1.69}], "formation_energy_with_fermi_level_at_valence_band_top_eV": {"+2": -4.14, "+1": -0.93, "0": 2.15}, "formation_energy_with_fermi_level_in_mid_gap_eV": 0.7, "growth_for_these_energies": {"favours_the_defect": "most", "chemical_potentials_from_elements_at_0_K_eV": {"O": -2.99}, "in_equilibrium_with": ["elemental Sn", "solid CaAl₂O₄ from the Materials Project", "solid Ca₂SnO₄ from the Materials Project"]}, "opposite_growth": {"chemical_potentials_from_elements_at_0_K_eV": {"O": -1.1}, "in_equilibrium_with": ["O₂ gas at 1000 K and 1 bar"], "adds_to_formation_energy_eV": 1.89}, "capture_of_a_carrier": {"charge_before": 0, "captures": "hole", "zero_phonon_line_eV": 3.09, "relaxation_energy_eV": 1.79, "mean_phonon_energy_meV": 44, "huang_rhys_factor": 41.0, "classical_barrier_to_nonradiative_capture_eV": 0.24, "emission_peak_if_radiative_eV": 1.3, "emission_width_at_300_K_eV": 0.79}}, "ground_state": {"method": "r²SCAN", "program": "our DFT code", "energy_above_hull_meV_per_atom": 0, "magnetic_order": "none"}, "notes_on_the_results": {"notes": ["Aligned by the mean electrostatic potential, HSE06's valence-band top lies 0.83 eV below r²SCAN's, and its conduction-band bottom 0.21 eV above r²SCAN's, whose gap is 3.79 eV with the supercell's settings. These values leave out spin–orbit coupling, which hardly changes the ground state's gap. Unless it is said below, a deep level stays put while those edges move, so its depth changes by that edge's shift.", "The level (+2/0) takes more than one electron at once, but there the charge +1 lies 0.06 eV higher, so near that a negative U isn't shown.", "At a charge of +2, one Al atom nearby moves 1.1 Å away from the site, and then has 4 O at 1.73 to 1.88 Å. At a charge of 0, its nearest Al (at first 1.74 Å away) moves about 0.1 Å inwards, and its nearest Sn (at first 2.02 Å away) moves about 0.3 Å inwards.", "At a charge of 0 the defect can capture a hole from the valence-band top, which frees 3.09 eV. The atoms then move, by 7.9 amu^½ Å in mass-weighted distance, and give 1.79 eV to phonons, so the emission peaks at 1.30 eV. Of that relaxation, 0.32 eV is the correction for the cell's size, mostly for the ions' polarisation beyond it. The motion and its forces are only those within the cell. By the forces that set off that motion, the phonons' mean energy is 44 meV, and so the Huang–Rhys factor is 41. That makes the band 0.66 eV wide at half its height in the cold, and 0.79 eV at 300 K. The two states' parabolas cross 0.24 eV up, which is the classical barrier to capture without light. Any error in HSE06's gap passes into these energies. This capture is at the level (+1/0), 3.09 eV above the valence-band top and 1.75 eV below the conduction-band bottom. That isn't among the levels above, since the state at a charge of +1 misses being stable by 0.06 eV where it comes nearest. In that state, with one unpaired electron and 41% of the atoms' spin on one Sn, one Al atom nearby moves 1.0 Å away from the site, and then has 4 O at 1.72 to 1.90 Å. Stiff modes rule the phonons' mean energy, so the Huang–Rhys factor is a lower bound. The hole is taken from its band's edge, though by this method it first traps itself in this crystal, by 0.80 eV, which would lower the zero-phonon line by as much. In our tests in GaN, this method's emission peaks were 0.15 to 0.9 eV too low.", "No run was made at a negative charge, since the search stops where PBEsol shows no level of the defect's own for more electrons, so such a state isn't ruled out.", "O₂ is taken as no richer than at 1000 K and 1 bar, and all else is at 0 K. With the Fermi level less than 2.07 eV above the valence-band top its energy is below zero, so it would form until it had pushed the Fermi level back.", "Only the nearest neighbours are listed, so longer bonds may be left out. HSE06 often makes so wide a gap too narrow, by a few tenths of an eV or, in the widest, by over 2 eV, so levels may lie further from one edge or both than is given, and one just inside the true gap may be missed. The edges' error also passes into the formation energies of charged states, and of those with a shallow or localised carrier."]}, "run_times": {"this_property": ["Our DFT code, HSE06 single point with band energies (60 atoms, 8 k-points, bands at 1 k-point): 2.9 min on 32 vCPUs (Intel Xeon).", "Our DFT code, r²SCAN single point with band energies (60 atoms, 30 k-points, bands at 4 k-points): 17 s on 16 vCPUs (Intel Xeon).", "Our DFT code, r²SCAN DFPT Γ-point phonons, permittivity and Born charges with their ground state (60 atoms, 12 k-points, further k-points of its own for the field's response): 10 s on one H100 GPU.", "pydefect, finite-size charge corrections, 10 runs: 2 to 4 s each on 4 vCPUs (AMD EPYC), summing to 29 s.", "Its runs, timed or not, include those on the perfect crystal, and any on an element, but not those behind its hull of competing phases."]}}